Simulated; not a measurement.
{"formula": "Sr2IrCu3Ga4", "space_group": "P-4m2", "property": "plasma frequency and Fermi velocity", "method": {"name": "r²SCAN", "program": "The DFT code and BoltzTraP2 26.3.1", "known_error": "In our tests on 28 metals, its plasma frequencies missed the measured ones by 13% in the median and were mostly too high, most of all in the magnets Fe and FeSn, at 1.7 and 2.6 times the measured."}, "notes": ["BoltzTraP2 interpolated the bands from 702 irreducible k-points. The sums over the Fermi surface are at 300 K, without spin–orbit coupling. The plasma frequency is Drude's, unscreened. All electrons are taken to have one mean free path λ, which isn't calculated. Correlations that make electrons heavier are left out."], "values": {"plasma_frequency_eV": 4.62, "rms_fermi_velocity_1e5_m_per_s": 5.51, "resistivity_times_mean_free_path_1e-16_ohm_m2": 14.0, "lowest_plasma_frequency_eV": 2.98, "highest_plasma_frequency_eV": 5.25, "resistivity_times_mean_free_path_along_best_axis_1e-16_ohm_m2": 10.8, "resistivity_times_mean_free_path_along_worst_axis_1e-16_ohm_m2": 34.4}, "structure": {"cell": {"a": 4.211, "c": 10.568}, "sites": [["Sr", "2g", 0, 0.5, 0.2501], ["Ir", "1a", 0, 0, 0], ["Cu", "1b", 0.5, 0.5, 0], ["Cu", "2g", 0, 0.5, 0.6302], ["Ga", "1c", 0.5, 0.5, 0.5], ["Ga", "1d", 0, 0, 0.5], ["Ga", "2g", 0, 0.5, 0.8761]], "relaxed_in": "r²SCAN", "starting_structure": "a calculated one from the Alexandria database"}, "ground_state": {"method": "r²SCAN", "program": "dft", "energy_above_hull_meV_per_atom": 53, "magnetic_order": "none"}, "notes_on_the_results": {"notes": ["The plasma frequency is 5.25 eV in the ab plane and 2.98 along c, with a root mean square of 4.62. On their own k-mesh, these sums have 0.50 states per eV and atom at the Fermi level.", "The resistivity times λ is 10.8 × 10⁻¹⁶ Ω m² in the ab plane and 34.4 along c, with a harmonic mean of 14.0."]}, "run_times": {"this_property": ["r²SCAN single point with band energies (10 atoms, 256 k-points, bands at 50 k-points): 27 s on 4 vCPUs (AMD EPYC).", "r²SCAN single point with band energies, 6 runs (10 atoms, 256 k-points): from 15 s (bands at 276 k-points) to 34 s (bands at 320 k-points) on 16 vCPUs (AMD EPYC), summing to 2.7 min.", "BoltzTraP2, band interpolation and Boltzmann transport, 4 runs (10 atoms, 7 bands): from 4 s (50 irreducible k-points) to 8 s (702 irreducible k-points) on 4 vCPUs (AMD EPYC), summing to 23 s.", "Together these used 47 vCPU-minutes."]}}